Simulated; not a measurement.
{"formula": "La2Zn4Al3Sn", "space_group": "P-4m2", "property": "relaxed structure and formation energy", "method": {"name": "r²SCAN", "program": "dft", "known_error": "On alloys and other crystals with few anions or none in our tests, it missed measured formation enthalpies by 0.05 eV per atom and volumes by 1.5% on average. Its competing phases and elements may have used any of our builds. Put on one zero, their energies agreed within 0.13 meV per atom in nine of ten, but about one magnetic run in fifty ended in another state."}, "notes": ["A learned potential took the relaxation's first steps, and DFT finished it. No distortion of lower symmetry was looked for, except any that an order of spins or orbitals brings, so the crystal may be unstable against one.", "The values with spin–orbit coupling rest on a further run, with no atom moved. All the others leave it out.", "The hull is built from a list of measured and predicted phases of these elements, in the same method. Most of those were relaxed by a learned potential and then loosely by DFT, which in a few left the potential's cell as it was.", "The states at the Fermi level are averaged over about 0.1 eV.", "A label such as Zn1 counts that element's sites, in the structure's order.", "The formation energy is relative to double hcp La, hcp Zn, fcc Al and grey Sn.", "Our list of phases has no other structure of this formula, so none was compared.", "r²SCAN puts grey tin, the reference for Sn, about 0.1 eV per atom too far below white tin, the metal (against the real difference in Mehl et al., arXiv:2010.07168). So a metal's formation energy can be about 0.1 eV too high for each Sn atom, as our fit to measured intermetallics also finds, with a wide scatter. That changes its energy above the hull only where elemental Sn is a competing phase."], "structure": {"cell": {"a": 4.373, "c": 10.812}, "sites": [["La", "2g", 0, 0.5, 0.2402], ["Zn", "1a", 0, 0, 0], ["Zn", "1b", 0.5, 0.5, 0], ["Zn", "2g", 0, 0.5, 0.6469], ["Al", "1c", 0.5, 0.5, 0.5], ["Al", "2g", 0, 0.5, 0.8758], ["Sn", "1d", 0, 0, 0.5]], "relaxed_in": "r²SCAN", "before_relaxation": {"source": "a calculated one from the Alexandria database", "space_group": "P-4m2", "cell": {"a": 4.416, "c": 10.795}, "sites": [["La", "2g", 0, 0.5, 0.2392], ["Zn", "1a", 0, 0, 0], ["Zn", "1b", 0.5, 0.5, 0], ["Zn", "2g", 0, 0.5, 0.6471], ["Al", "1c", 0.5, 0.5, 0.5], ["Al", "2g", 0, 0.5, 0.8764], ["Sn", "1d", 0, 0, 0.5]]}}, "values": {"formation_energy_eV_per_atom": -0.469, "energy_above_hull_meV_per_atom": 34, "cohesive_energy_eV_per_atom": 3.25, "band_gap_eV": 0.0, "states_at_fermi_level_per_eV_per_atom": 0.29, "unenhanced_sommerfeld_coefficient_mJ_per_K2_per_mol_of_atoms": 0.67, "density_g_per_cm3": 5.93, "volume_Å3_per_atom": 20.68, "magnetic_order": "none", "formation_energy_with_spin_orbit_eV_per_atom": -0.47, "band_gap_with_spin_orbit_eV": 0.0, "states_at_fermi_level_with_spin_orbit_per_eV_per_atom": 0.29, "dimensions_of_bonding": 3, "is_polar": false, "nearest_neighbours_Å": {"Zn–Al": 2.47, "Zn–Sn": 2.7, "La–Zn": 3.32}, "neighbours": {"La": "8 Zn (4 at 3.32 and 4 at 3.40 Å), 6 Al (4 at 3.34 and 2 at 3.56 Å) and 2 Sn at 3.56 Å", "Zn1 and Zn2": "4 Al at 2.57 Å, 4 Zn at 3.09 Å and 4 La at 3.40 Å [distorted cuboctahedron]", "Zn3": "3 Al (1 at 2.47 and 2 at 2.70 Å), 2 Sn at 2.70 Å and 4 La at 3.32 Å", "Al1": "4 Zn at 2.70 Å, 4 Sn at 3.09 Å and 4 La at 3.56 Å [distorted cuboctahedron]", "Al2": "5 Zn (1 at 2.47 and 4 at 2.57 Å) and 4 La at 3.34 Å", "Sn": "4 Zn at 2.70 Å, 4 Al at 3.09 Å and 4 La at 3.56 Å [distorted cuboctahedron]"}, "lowest_mixture_of_other_formulas": [{"formula": "LaZn2Al2", "space_group": "I4/mmm", "share_of_atoms": 0.75, "formation_energy_eV_per_atom": -0.507, "structure_is_from": "the Materials Project"}, {"formula": "La2Zn3Sn6", "space_group": "Cmcm", "share_of_atoms": 0.146, "formation_energy_eV_per_atom": -0.445, "structure_is_by_analogy": true}, {"formula": "LaZnSn", "space_group": "P6_3/mmc", "share_of_atoms": 0.061, "formation_energy_eV_per_atom": -0.77, "structure_is_from": "the Materials Project"}, {"formula": "LaZn13", "space_group": "Fm-3c", "share_of_atoms": 0.043, "formation_energy_eV_per_atom": -0.249, "structure_is_from": "the Materials Project"}], "energy_above_that_mixture_meV_per_atom": 34}, "notes_on_the_results": {"notes": ["No lower state came from starting with parallel spins."]}, "run_times": {"relaxation_and_ground_state": ["The learned potential PET-MAD, first guess at the structure, which DFT may not use (10 atoms): 23 s on 4 vCPUs (Intel Xeon).", "r²SCAN single point, 5 runs (10 atoms): from 12 s (192 k-points, light settings) to 23 s (192 k-points, spin-polarised, light settings) on 4 vCPUs, summing to 98 s.", "r²SCAN relaxation, 2 runs (10 atoms): 12 s (432 k-points, 4 steps) and 13 s (196 k-points, 5 steps) on 16 vCPUs (AMD EPYC).", "r²SCAN single point with band energies (10 atoms, 256 k-points, bands at 121 k-points): 9 s on 16 vCPUs (AMD EPYC).", "r²SCAN single point with density of states (10 atoms, 147 k-points, 1,176-point k-mesh for the density of states): 8 s on 16 vCPUs (AMD EPYC).", "r²SCAN+SOC single point with density of states (10 atoms, 147 k-points, 1,176-point k-mesh for the density of states): 30 s on 16 vCPUs (AMD EPYC).", "Together these used 27 vCPU-minutes."]}}